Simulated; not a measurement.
{"formula": "Rb2UHfO6", "space_group": "Fm-3m", "property": "band gap", "method": {"name": "HSE06, without phonons or spin–orbit coupling, but for the values that name the coupling", "program": "dft", "known_error": "In our three tests on gaps that end in an empty f level, HSE06 without spin–orbit coupling lay 0 to 1.1 eV above the measured optical gap."}, "notes": ["The change that spin–orbit coupling makes to the gap is from HSE06 made self-consistent with it."], "values": {"band_gap_eV": 3.73, "gap_type": "direct", "valence_top_at": "Γ", "conduction_bottom_at": "Γ", "least_direct_gap_eV": 3.73, "band_gap_with_spin_orbit_eV": 3.41, "gap_type_with_spin_orbit": "indirect", "least_direct_gap_with_spin_orbit_eV": 3.47}, "structure": {"cell": {"a": 8.419}, "sites": [["Rb", "8c", 0.25, 0.25, 0.25], ["U", "4a", 0, 0, 0], ["Hf", "4b", 0.5, 0.5, 0.5], ["O", "24e", 0.2497, 0, 0]], "relaxed_in": "r²SCAN", "starting_structure": "a calculated one from the Alexandria database"}, "ground_state": {"method": "r²SCAN", "program": "dft", "energy_above_hull_meV_per_atom": 30, "band_gap_eV": 2.19, "band_gap_with_spin_orbit_eV": 1.9, "magnetic_order": "none"}, "run_times": {"this_property": ["HSE06 single point with band energies, 2 runs (10 atoms, bands at 2 k-points): 17 s (3×3×3 k-mesh) and 31 s (4×4×4 k-mesh) on 16 vCPUs (Intel Xeon).", "HSE06+SOC single point with band energies (10 atoms, 3×3×3 k-mesh, bands at 2 k-points): 1.7 min on 16 vCPUs (Intel Xeon).", "Together these used 40 vCPU-minutes."]}}